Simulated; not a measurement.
{"formula": "BiS2", "space_group": "P2_1", "property": "surface energy and band edges", "of": {"face": "(1 0 0)", "termination": "Bi, with S at 0.09 Å beneath it as cut"}, "method": {"name": "r²SCAN+rVV10 on a slab, with HSE06 for the band edges that are marked so", "program": "dft", "known_error": "In our tests on ten faces, ionisation energies were on average 0.4 eV off in HSE06 and 0.8 in r²SCAN, and up to 1.1 and 1.7 too low (MgO), and seven faces' affinities 0.3 and 0.4 eV off on average, and up to 0.9 and 1.2; the surface energy is untested."}, "notes": ["Layers, chains or molecules can stay where the learned potential left them, with forces under the limit, so the outer atoms' moves are unsure.", "The cut breaks 10.8 Bi–S (2.78 to 2.93 Å) bonds per nm², besides 5.4 Bi–S (3.22 to 3.36 Å) contacts, for the two new faces together.", "The slab is bare and stoichiometric. A learned potential (PET-OMat) chose its cut and starting positions, from which r²SCAN+rVV10 relaxed it, with its middle held. A reconstruction may have been missed.", "The remaining notes are on the crystal's structure and ground state.", "Without spin–orbit coupling, the gap in r²SCAN+rVV10 of a compound of Pb, Bi or Po can be far wider than the real one, as it is in PbTe and Bi₂Te₃.", "With spin–orbit coupling a gap in r²SCAN+rVV10 is usually too narrow, so it needn't be nearer the real one than the gap without."], "caution": "Some of these results are doubtful; see the notes after them.", "values": {"surface_energy_J_per_m2": 0.56, "ionisation_energy_eV": 5.22, "electron_affinity_eV": 4.06, "ionisation_energy_hse06_eV": 5.44, "electron_affinity_hse06_eV": 3.92, "gap_at_face_eV": 1.15, "tensile_surface_stress_averaged_over_directions_N_per_m": 0.3, "outer_atoms_move_out_from_slab_middle_A": {"Bi": -0.33}}, "structure": {"cell": {"a": 4.028, "b": 10.156, "c": 7.313, "beta": 106.03}, "sites": [["Bi", "2a", 0.0583, 0, 0.1192], ["Bi", "2a", 0.2796, 0.7647, 0.5584], ["S", "2a", 0.0838, 0.2538, 0.1693], ["S", "2a", 0.2958, 0.509, 0.591], ["S", "2a", 0.37, 0.2277, 0.7403], ["S", "2a", 0.4186, 0.0368, 0.8396]], "relaxed_in": "r²SCAN+rVV10", "starting_structure": "a guess, made by putting other elements into another crystal's structure, and relaxing or resizing it with learned potentials", "slab": {"atoms": 60, "thickness_A": 19.4, "surface_cell": {"a": 7.31, "b": 10.16, "gamma": 90.0}}}, "ground_state": {"method": "r²SCAN+rVV10", "program": "dft", "energy_above_hull_meV_per_atom": 22, "magnetic_order": "none"}, "notes_on_the_results": {"notes": ["The surface stress isn't converged with thickness: a thinner slab gives 0.6 N/m.", "The values leave out spin–orbit coupling, which takes the crystal's gap from 1.15 to 0.67 eV, and can move both band edges.", "Another cut of this face gives 0.56 J/m².", "The remaining notes are on the crystal's structure and ground state.", "The crystal's structure is within 0.1 Å of space group Cmc2_1.", "Another structure of this formula, one from the Materials Project in space group C2/m, lies 11 meV per atom below the crystal."]}, "run_times": {"this_property": ["The learned potential PET-OMat, first guess at the structure, which DFT may not use (12 atoms): 9 s on 4 vCPUs (AMD EPYC).", "The learned potential PET-OMat, screening and relaxations of candidate slabs, 4 runs (at most 128 atoms): from 51 s (1 face) to 7.6 min (14 faces) on 16 vCPUs, summing to 11 min.", "r²SCAN+rVV10 single point, 16 runs: from 9 s (12 atoms, 132 k-points) to 46 s (72 atoms, 12 k-points, cell with vacuum) on 16 vCPUs (AMD EPYC), summing to 5.6 min.", "r²SCAN+rVV10 single point, 5 runs: from 9 s (12 atoms, 45 k-points) to 27 s (24 atoms, 8 k-points, cell with vacuum) on 4 vCPUs, summing to 86 s.", "r²SCAN+rVV10 relaxation in a fixed cell, 10 runs (cell with vacuum): from 20 s (24 atoms, 8 k-points, 8 steps) to 81 s (48 atoms, 4 k-points, 8 steps) on 16 vCPUs (AMD EPYC), summing to 7.7 min.", "r²SCAN+rVV10 single point with band energies, 5 runs (cell with vacuum): from 33 s (36 atoms, 21 k-points, bands at 21 k-points) to 90 s (72 atoms, 12 k-points, bands at 12 k-points) on 16 vCPUs (AMD EPYC), summing to 5.3 min.", "r²SCAN+rVV10 single point with band energies, 2 runs (12 atoms, bands at 1 k-point): 8 s (24 k-points) and 10 s (56 k-points) on 4 vCPUs (AMD EPYC).", "HSE06 single point with band energies (12 atoms, 56 k-points, bands at 4 k-points): 42 s on 16 vCPUs (AMD EPYC).", "HSE06 single point, 5 runs (cell with vacuum): from 47 s (36 atoms, 4 k-points) to 87 s (48 atoms, 4 k-points) on 16 vCPUs (AMD EPYC), summing to 5.4 min.", "Together these used 9.6 vCPU-hours.", "These runs were for 6 cuts of its faces together."]}}